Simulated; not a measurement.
{"formula": "Ba3In9Bi2", "space_group": "Immm", "property": "plasma frequency and Fermi velocity", "method": {"name": "r²SCAN", "program": "The DFT code and BoltzTraP2 26.3.1", "known_error": "In our tests on 28 metals, its plasma frequencies missed the measured ones by 13% in the median and were mostly too high, most of all in the magnets Fe and FeSn, at 1.7 and 2.6 times the measured."}, "notes": ["BoltzTraP2 interpolated the bands from 1491 irreducible k-points. The sums over the Fermi surface are at 300 K, without spin–orbit coupling. The plasma frequency is Drude's, unscreened. All electrons are taken to have one mean free path λ, which isn't calculated. Correlations that make electrons heavier are left out."], "structure": {"cell": {"a": 4.964, "b": 11.355, "c": 15.686}, "sites": [["Ba", "2a", 0, 0, 0], ["Ba", "4i", 0, 0, 0.3208], ["In", "2d", 0.5, 0, 0.5], ["In", "8l", 0, 0.2693, 0.1491], ["In", "8l", 0, 0.3726, 0.3265], ["Bi", "4h", 0, 0.2326, 0.5]], "relaxed_in": "r²SCAN", "starting_structure": "a calculated one from the Alexandria database"}, "values": {"plasma_frequency_eV": 3.82, "rms_fermi_velocity_1e5_m_per_s": 6.43, "resistivity_times_mean_free_path_1e-16_ohm_m2": 22.8, "lowest_plasma_frequency_eV": 2.89, "highest_plasma_frequency_eV": 4.43, "resistivity_times_mean_free_path_along_best_axis_1e-16_ohm_m2": 17.6, "resistivity_times_mean_free_path_along_worst_axis_1e-16_ohm_m2": 37.3}, "ground_state": {"method": "r²SCAN", "program": "dft", "energy_above_hull_meV_per_atom": 71, "magnetic_order": "none"}, "notes_on_the_results": {"notes": ["The plasma frequency is 4.43 eV along c, 3.98 along a and 2.89 along b, with a root mean square of 3.82. On their own k-mesh, these sums have 0.43 states per eV and atom at the Fermi level.", "The resistivity times λ is 17.6 × 10⁻¹⁶ Ω m² along c, 21.0 along a and 37.3 along b, with a harmonic mean of 22.8."]}, "run_times": {"this_property": ["r²SCAN single point with band energies, 9 runs (14 atoms, 135 k-points): from 15 s (bands at 37 k-points) to 1.9 min (bands at 1,491 k-points) on 16 vCPUs (AMD EPYC), summing to 8.0 min.", "BoltzTraP2, band interpolation and Boltzmann transport, 5 runs (14 atoms): from 3 s (5 bands, 37 irreducible k-points) to 14 s (6 bands, 1,491 irreducible k-points) on 4 vCPUs (AMD EPYC), summing to 32 s.", "Together these used 2.2 vCPU-hours."]}}